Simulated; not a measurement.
{"formula": "C22H13IO2", "space_group": "P-1", "property": "Bader charges", "method": {"name": "r²SCAN+rVV10, with Bader's analysis of the density", "program": "our DFT code", "known_error": "In our tests on over 100 crystals, our DFT code's and VASP's mean charges of an element differed by 0.01 e in the median, and by about 0.3 e at most, in perchlorates, where our DFT code's match a calculation with all the electrons."}, "notes": ["Sites are numbered by element in the order of the structure's list, and are given only where an element's atoms differ by 0.05 e or more.", "A Bader charge is not an oxidation state: in a salt it's usually smaller, and in an alloy it also counts how the atoms share the space.", "Our own script averages the atoms' charges, and gives any maximum of the density on a bond between two like atoms of a non-metal or metalloid to those atoms.", "The values leave out spin–orbit coupling.", "The remaining notes are on the crystal's structure and ground state.", "In a crystal of molecules, the gap in r²SCAN+rVV10 was typically 35 to 45% narrower than by G₀W₀ in our tests."], "values": {"mean_charges_e": {"C": 0.06, "H": 0.07, "O": -1.16, "I": 0.2}, "charges_of_unlike_sites_e": {"C1": -0.03, "C2": -0.03, "C3": -0.03, "C4": -0.03, "C5": -0.04, "C6": 1.59, "C7": -0.03, "C8": -0.01, "C9": -0.03, "C10": -0.03, "C11": -0.04, "C12": -0.02, "C13": 0.46, "C14": -0.04, "C15": -0.03, "C16": -0.04, "C17": -0.01, "C18": 0.01, "C19": -0.02, "C20": -0.06, "C21": -0.28, "C22": 0.02, "O1": -1.24, "O2": -1.09}, "mean_basin_volumes_Å3": {"C": 10.5, "H": 6.7, "O": 16.6, "I": 46.1}}, "structure": {"cell": {"a": 9.277, "b": 9.689, "c": 10.694, "alpha": 99.38, "beta": 92.44, "gamma": 119.17}, "sites": [["C", "2i", 0.0215, 0.325, 0.039], ["C", "2i", 0.0366, 0.6618, 0.8435], ["C", "2i", 0.0792, 0.7116, 0.0753], ["C", "2i", 0.1221, 0.0525, 0.8626], ["C", "2i", 0.1569, 0.1455, 0.7699], ["C", "2i", 0.1872, 0.5004, 0.5319], ["C", "2i", 0.1941, 0.6811, 0.8448], ["C", "2i", 0.2173, 0.7161, 0.4051], ["C", "2i", 0.2324, 0.6632, 0.5155], ["C", "2i", 0.2413, 0.7381, 0.0759], ["C", "2i", 0.2458, 0.0901, 0.9615], ["C", "2i", 0.2605, 0.877, 0.4187], ["C", "2i", 0.2869, 0.6713, 0.7339], ["C", "2i", 0.2894, 0.7661, 0.6351], ["C", "2i", 0.2971, 0.7205, 0.9594], ["C", "2i", 0.316, 0.2772, 0.7767], ["C", "2i", 0.3174, 0.9806, 0.5392], ["C", "2i", 0.3334, 0.9268, 0.6493], ["C", "2i", 0.4063, 0.2212, 0.9685], ["C", "2i", 0.4403, 0.3144, 0.8747], ["C", "2i", 0.4559, 0.7157, 0.8027], ["C", "2i", 0.4598, 0.7409, 0.9312], ["H", "2i", 0.039, 0.3608, 0.2458], ["H", "2i", -0.0011, 0.9491, 0.8573], ["H", "2i", 0.0306, 0.7203, 0.1648], ["H", "2i", 0.0614, 0.1148, 0.6914], ["H", "2i", 0.1454, 0.341, 0.0366], ["H", "2i", 0.1704, 0.6331, 0.3128], ["H", "2i", 0.2193, 0.015, 0.0317], ["H", "2i", 0.2508, 0.9245, 0.3357], ["H", "2i", 0.3215, 0.7709, 0.1651], ["H", "2i", 0.3432, 0.3505, 0.7052], ["H", "2i", 0.3505, 0.1058, 0.5468], ["H", "2i", 0.3764, 1.0078, 0.7425], ["H", "2i", 0.4359, 0.5826, 0.1203], ["O", "2i", 0.1354, 0.3753, 0.4541], ["O", "2i", 0.21, 0.5055, 0.6597], ["I", "2i", 0.3663, 0.2977, 0.3017]], "relaxed_in": "r²SCAN+rVV10", "starting_structure": "a measured one from the Crystallography Open Database"}, "ground_state": {"method": "r²SCAN+rVV10", "program": "our DFT code", "energy_above_hull_meV_per_atom": 220, "magnetic_order": "none"}, "notes_on_the_results": {"notes": ["The basins leave out 3% of the cell, where the density is under 0.001 electrons per bohr³.", "The remaining notes are on the crystal's structure and ground state.", "Its volume ends 6% smaller than in the measured structure from which it began. The calculation leaves out thermal and zero-point expansion."]}, "run_times": {"this_property": ["Our DFT code, r²SCAN+rVV10 single point with Bader charges (76 atoms, 48 k-points): 31 s on 16 vCPUs (AMD EPYC)."]}}